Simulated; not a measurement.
{"formula": "Mo2TeSe2S", "space_group": "P3m1", "property": "surface energy and work function", "of": {"face": "(0 0 0 1)", "terminations": ["Se, with Mo at 1.65 Å, Se at 3.30 Å and Te at 6.69 Å beneath it as cut", "Se, with Mo at 1.65 Å, Se at 3.30 Å and S at 6.45 Å beneath it as cut"]}, "method": {"name": "r²SCAN+rVV10 on a slab", "program": "dft", "known_error": "In our r²SCAN tests, work functions were 0.2 eV too low on average and up to 0.7 (37 faces of 16 crystals), and five elements' mean surface energies within 21% of measurement; compounds' are untested."}, "notes": ["The surface stress is rough: in our test on one face of a metal, it went from 0.8 to 1.9 N/m with the mesh and the thickness.", "Layers, chains or molecules can stay where they began, with forces under the limit, so the outer atoms' moves are unsure.", "The cut breaks no bond between nearest neighbours.", "The slab's two sides differ, so its energy and stress are their means, and any pair of numbers is in the order of the terminations.", "The slab is bare and stoichiometric. A learned potential (PET-OMat) chose its cut, and r²SCAN+rVV10 relaxed it from the crystal's own positions, with its middle held. A reconstruction may have been missed, and no other thickness was tried.", "The values leave out spin–orbit coupling."], "caution": "The crystal's structure or ground state is in some doubt; see the notes after the results.", "values": {"mean_surface_energy_J_per_m2": 0.2, "cleavage_energy_meV_per_A2": 24.6, "work_function_eV": [4.72, 5.06], "mean_tensile_surface_stress_averaged_over_directions_N_per_m": 0.1, "outer_atoms_move_out_from_slab_middle_A": [{"Se": 0.02}, {"Se": 0.01}]}, "structure": {"cell": {"a": 3.324, "c": 26.439}, "sites": [["Mo", "1a", 0, 0, 0], ["Mo", "1a", 0, 0, 0.4855], ["Mo", "1b", "1/3", "2/3", 0.2386], ["Mo", "1b", "1/3", "2/3", 0.7473], ["Te", "1a", 0, 0, 0.6761], ["Te", "1a", 0, 0, 0.8185], ["Se", "1a", 0, 0, 0.1761], ["Se", "1a", 0, 0, 0.301], ["Se", "1b", "1/3", "2/3", 0.423], ["Se", "1b", "1/3", "2/3", 0.548], ["S", "1b", "1/3", "2/3", 0.0571], ["S", "1b", "1/3", "2/3", 0.9429]], "relaxed_in": "r²SCAN+rVV10", "starting_structure": "a calculated one from the Alexandria database", "slab": {"atoms": 12, "thickness_A": 26.4, "surface_cell": {"a": 3.32, "b": 3.32, "gamma": 120.0}}}, "ground_state": {"method": "r²SCAN+rVV10", "program": "dft", "energy_above_hull_meV_per_atom": 43, "magnetic_order": "none"}, "notes_on_the_results": {"notes": ["Another cut of this face gives 0.19 J/m², as the mean of its two sides.", "The remaining notes are on the crystal's structure and ground state.", "The crystal's relaxation moved far from the starting structure.", "The ground state's bands, in r²SCAN+rVV10, touch or overlap only slightly, and that functional can close a real gap."]}, "run_times": {"this_property": ["The learned potential PET-OMat, first guess at the structure, which DFT may not use (12 atoms): 9 s on 4 vCPUs (Intel Xeon).", "The learned potential PET-OMat, screening and relaxations of candidate slabs (at most 112 atoms, 15 faces): 2.6 min on 16 vCPUs (Intel Xeon).", "r²SCAN+rVV10 relaxation in a fixed cell, 2 runs (12 atoms, 121 k-points, cell with vacuum): 8 s (4 steps) and 16 s (5 steps) on 16 vCPUs.", "r²SCAN+rVV10 single point, 3 runs (12 atoms): from 7 s (289 k-points, cell with vacuum) to 25 s (867 k-points) on 16 vCPUs, summing to 46 s.", "Together these used 61 vCPU-minutes.", "These runs were for 2 cuts of its faces together."]}}